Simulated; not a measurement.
{"formula": "GdCu2Sn2", "space_group": "P4/nmm", "property": "surface energy and work function", "of": {"face": "(1 0 2)", "termination": "Cu, with Gd at 0.68 Å beneath it as cut"}, "method": {"name": "r²SCAN on a slab", "program": "dft", "known_error": "In our r²SCAN tests on four faces of Fe and Ni, work functions were 0.25 to 1.0 eV too low, and Fe's mean surface energy matched measurement; other magnets' are untested."}, "notes": ["The slab was started in the crystal's magnetic order, and no other was tried at the face.", "The surface stress is rough: in our test on one face of a metal, it went from 0.8 to 1.9 N/m with the mesh and the thickness.", "The moments are sizes, for each element's outermost atoms, however deep those lie. Each is within a sphere whose radius is about 0.4 of its atom's shortest bond, so a change in that bond at the face changes the value by that alone.", "The cut parts a slightly buckled plane of atoms, and a face that ends in the whole plane can have very different values.", "The cut breaks 16.6 Gd–Cu (3.34 to 3.37 Å), 13.2 Cu–Sn (2.58 to 2.63 Å), 9.9 Gd–Sn (3.31 to 3.55 Å), 3.3 Cu–Cu (3.10 Å) and 3.3 Sn–Sn (3.10 Å) bonds per nm², for the two new faces together.", "The slab is bare and stoichiometric. A learned potential (PET-OMat, with Tb for Gd) chose its cut and starting positions, from which r²SCAN relaxed it, with its middle held. A reconstruction may have been missed, and no other thickness was tried.", "The values leave out spin–orbit coupling.", "The remaining notes are on the crystal's structure and ground state.", "A real form can lie above another if it is made at high pressure or temperature. DFT can also misrank two forms, as r²SCAN puts rutile above anatase, and hcp Co above bcc.", "r²SCAN puts grey tin, the reference for Sn, about 0.1 eV per atom too far below white tin, the metal (against the real difference in Mehl et al., arXiv:2010.07168). So a metal's formation energy can be about 0.1 eV too high for each Sn atom, as our fit to measured intermetallics also finds, with a wide scatter. That changes its energy above the hull only where elemental Sn is a competing phase.", "r²SCAN can choose the wrong magnetic order in a metal."], "caution": "Some of these results are doubtful; see the notes after them.", "structure": {"origin_choice": 2, "cell": {"a": 4.382, "c": 10.632}, "sites": [["Gd", "2c", 0.25, 0.25, 0.2373], ["Cu", "2a", 0.75, 0.25, 0], ["Cu", "2c", 0.25, 0.25, 0.6376], ["Sn", "2b", 0.75, 0.25, 0.5], ["Sn", "2c", 0.25, 0.25, 0.8717]], "relaxed_in": "r²SCAN", "starting_structure": "a calculated one from the Materials Project", "slab": {"atoms": 40, "thickness_A": 13.5, "surface_cell": {"a": 4.38, "b": 13.78, "gamma": 90.0}}}, "values": {"surface_energy_J_per_m2": 0.91, "work_function_eV": 4.15, "tensile_surface_stress_averaged_over_directions_N_per_m": 0.7, "outer_atoms_move_out_from_slab_middle_A": {"Cu": -0.84}, "moment_within_spheres_of_topmost_atoms_μB": {"Gd": 7.11}, "their_moment_within_spheres_in_the_crystal_μB": {"Gd": 7.15}}, "ground_state": {"method": "r²SCAN", "program": "dft", "energy_above_hull_meV_per_atom": 20, "magnetic_order": "antiferromagnetic"}, "notes_on_the_results": {"notes": ["Relaxing moves Cu atoms by up to 1.1 Å, so the values are of a face that has rearranged, and may no longer end as it was cut.", "The remaining notes are on the crystal's structure and ground state.", "Another structure of this formula, one built by analogy with a form of GdCu₂Ge₂, in space group C2/m, lies 18 meV per atom below the crystal."]}, "run_times": {"this_property": ["The learned potential PET-OMat, first guess at the structure, which DFT may not use (10 atoms): 12 s on 4 vCPUs (AMD EPYC).", "The learned potential PET-OMat, screening and relaxations of candidate slabs, 3 runs (at most 96 atoms): from 37 s (1 face) to 5.5 min (13 faces) on 16 vCPUs (AMD EPYC), summing to 7.3 min.", "r²SCAN relaxation in a fixed cell, 3 runs (spin-polarised, cell with vacuum): from 22 s (10 atoms, 81 k-points, 4 steps) to 8.2 min (40 atoms, 27 k-points, 6 steps) on 16 vCPUs (Intel Xeon), summing to 13 min.", "r²SCAN single point, 6 runs (spin-polarised): from 18 s (10 atoms, 169 k-points, cell with vacuum) to 6.3 min (30 atoms, 78 k-points, cell with vacuum) on 16 vCPUs (Intel Xeon), summing to 18 min.", "Together these used 10 vCPU-hours.", "These runs were for 3 cuts of its faces together."]}}